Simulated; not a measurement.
{"formula": "Cu2MgTiS4", "space_group": "I-42m", "property": "band gap", "method": {"name": "HSE06, without phonons or spin–orbit coupling, but for the values that name the coupling", "program": "dft", "known_error": "In our tests on nine compounds of Cu with an early transition metal, HSE06 was usually too wide, by 0.3 eV on average, and in two such oxides of Ag it was within 0.25."}, "notes": ["Coordinates of k are in the reciprocal axes of the conventional cell."], "structure": {"cell": {"a": 5.466, "c": 10.481}, "sites": [["Cu", "4d", 0, 0.5, 0.25], ["Mg", "2a", 0, 0, 0], ["Ti", "2b", 0, 0, 0.5], ["S", "8i", 0.2373, 0.2373, 0.3694]], "relaxed_in": "r²SCAN", "starting_structure": "a calculated one from the Alexandria database"}, "values": {"band_gap_eV": 1.95, "gap_type": "direct", "valence_top_at": "zone-boundary point k = (0, 0, 1)", "conduction_bottom_at": "zone-boundary point k = (0, 0, 1)", "least_direct_gap_eV": 1.95, "band_gap_with_spin_orbit_eV": 1.92}, "ground_state": {"method": "r²SCAN", "program": "dft", "energy_above_hull_meV_per_atom": 45, "band_gap_eV": 1.0, "magnetic_order": "none"}, "notes_on_the_results": {"notes": ["The gap with spin–orbit coupling is HSE06's, less the 0.03 eV that the coupling takes from the gap in r²SCAN on this structure."]}, "run_times": {"this_property": ["HSE06 single point with band energies (8 atoms, 5×5×5 k-mesh, bands at 5 k-points): 42 s on 16 vCPUs (AMD EPYC).", "r²SCAN+SOC single point with band energies (8 atoms, 75 k-points, with a search for the band edges over many further k-points): 17 s on 16 vCPUs (AMD EPYC).", "Together these used 16 vCPU-minutes.", "Of these, the runs added for a study of the band edges with spin–orbit coupling (methods run: r²SCAN+SOC) used 4.5 vCPU-minutes.", "A calculation may also rest on runs that weren't added for it."]}}